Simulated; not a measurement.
{"material": "PtSe₂ on HfS₂, parallel", "series": ["One layer on HfS₂, parallel, on a common lattice: the upper layer changes", "PtSe₂ on one layer, parallel, on a common lattice: the lower layer changes"], "method": "Plane-wave PAW DFT in VASP, with static nuclei and a dipole correction, for a free-standing stack. It's relaxed in r²SCAN+rVV10 at 400 eV and 12×12 k-points, and again in each of rev-vdW-DF2, optB86b-vdW and LDA, on that method's own lattice. The layers are strained to one lattice, at which their tensions cancel, so there is no moiré. HSE06-D3(BJ) gives single points on the r²SCAN+rVV10 structures, at 350 eV and 9×9 k-points. Levels are generalised Kohn–Sham ones, on the mesh and the lines of symmetry, or for HSE06 on its mesh and at the main method's edges and valleys. Spin–orbit coupling is left out unless it's named, and starts with spin were tried in r²SCAN+rVV10. Each layer's type of structure is assumed, and it may never have been made in that form. The whole upper layer is shifted along the cell's long diagonal, and at each shift only its mean place in the plane is held. Each stacking keeps its symmetry, which in the hollows is threefold. Barriers and stresses are read from a Fourier series through those energies and slopes. Real bilayers switch by moving their walls, so the barrier gives no coercive field. The FFT grids are set by hand, so that compared runs share them, and VASP warns wherever one is under its accurate size.", "definitions": "In the eclipsed stacking the facing anions lie over each other, and the hollow ones are a third and two thirds of the cell's long diagonal from it. A stacking's letters are its planes' sites from the bottom, with capitals for the anions and a space between layers. Two layers are parallel if the sites run the same way from the first plane of each to its second. The binding energy is against the layers alone on the same lattice, per area of one interface, and a spacing is between the facing planes of atoms. The potential's step is the electrostatic potential in the vacuum above less that below, and so is positive where the dipole points up. An electron's vacuum level is that much higher below than above. The polarisation is the dipole per area, which is ε₀ times the step. The moved electrons are those that cross the middle of a gap as the layers are put together.", "known_errors": ["Against measurements, r²SCAN+rVV10's mean absolute error, as a share of their mean, is 16% for the steps of BN's and four dichalcogenides' parallel stacks of 2 to 6 layers (chiefly Wang et al., arXiv:2108.07659, and Cao et al., arXiv:2407.20303; 14 values, mostly too low; 18% in changes between like cases, with 13 of 16 the right way; mark met); 2.8% for a BN bilayer's steps up to 1.7 GPa (arXiv:2609.30491; 5 values, mostly too high; 13% in changes between like cases, with 10 of 10 the right way; mark met); 6% for the splittings at K between the layers of WSe₂ (2 values; 36% in changes between like cases, with 1 of 1 the right way; mark met); 7% for bilayers' shear modes (10 values, mostly too low; 29% in changes between like cases, with 4 of 4 the right way; mark met); 6% for their breathing modes (7 values, mostly too low; 48% in changes between like cases, with 5 of 5 the right way; mark met); 51% for a shear wall's width in WS₂ (Weston et al., arXiv:1911.12664, who don't define it; 1 value, too high; mark missed); 0.3% for hexagonal layers' lattice constants, against their bulk crystals' (11 values, mostly too high; 2.2% in changes between like cases, with 53 of 53 the right way; mark met); 1.6% for the distances between layers' middles, against their bulk crystals' (13 values, mostly too high; 3.4% in changes between like cases, with 67 of 67 the right way; mark met). The marks are our own, and were set beforehand.", "Barriers and binding energies weren't checked against measurements. In an early sample of these bilayers, the bridge's energy differs from the RPA's by 6% (40 cases, and 30% at worst) in r²SCAN+rVV10, and by 77% (40 cases, mostly above, and 124% at worst) in HSE06-D3(BJ). Neither the RPA nor HSE06-D3(BJ) has its own spacings, on which that energy depends steeply.", "The LDA has no long-range dispersion. Its binding energies in an early sample of bilayers differ from r²SCAN+rVV10's by 34% (144 cases, mostly below, and 50% at worst).", "In an early sample, Quantum ESPRESSO differs from VASP by 7% (47 cases, mostly below, and at worst −9.9 against +1.9 mV) in the step, and 11% (56 cases, mostly below, and 18% at worst) in the bridge's energy. Each such percentage is the sum of the differences' sizes over the sum of the values'. A later case can differ by more than the sample's worst.", "A Janus layer's own step differs between the codes through Quantum ESPRESSO's potentials, which were made for PBE. In one MoSSe layer its step is 11% under VASP's with PseudoDojo's and 5% over with SG15's, while harder potentials move VASP's by under 2%.", "Band edges and gaps weren't checked against measurements. These methods' gaps, HSE06's included, are usually under a free layer's quasiparticle gap."], "layers_from_the_bottom": [{"layer": "HfS₂", "structure": "octahedral (T)", "r²SCAN+rVV10": {"own_lattice_constant_A": 3.627, "strain_percent": 0.82, "size_of_its_own_step_V": 0.0}}, {"layer": "PtSe₂", "structure": "octahedral (T)", "r²SCAN+rVV10": {"own_lattice_constant_A": 3.687, "strain_percent": -0.82, "size_of_its_own_step_V": 0.0}}], "symmetry": "The two hollow stackings aren't related by symmetry, so they can differ in energy, and their dipoles needn't be opposite.", "lattice_constant_A": {"r²SCAN+rVV10": 3.657, "rev-vdW-DF2": 3.663, "optB86b-vdW": 3.659, "LDA": 3.62}, "binding_energy_in_the_lower_hollow_meV_per_A2": {"r²SCAN+rVV10": 17.76, "LDA": 13.07}, "stackings": {"first hollow": {"sites": "AbC AbC", "spacing_A": {"r²SCAN+rVV10": 3.054, "rev-vdW-DF2": 2.945, "optB86b-vdW": 2.953, "LDA": 2.774}, "potential's_step_mV": {"r²SCAN+rVV10": -45.1, "rev-vdW-DF2": -42.7, "optB86b-vdW": -32.5, "LDA": -39.9, "HSE06-D3(BJ)": -76.5}, "upward_force_left_on_the_upper_layer_eV_per_A_per_cell": {"HSE06-D3(BJ)": -0.126}, "electrons_moved_up_1e12_per_cm2": {"r²SCAN+rVV10": [1.38]}, "shear_mode_of_rigid_layers_per_cm": {"r²SCAN+rVV10": 15.6, "rev-vdW-DF2": 16.7, "optB86b-vdW": 16.5, "LDA": 19.0}, "breathing_mode_of_rigid_layers_per_cm": {"r²SCAN+rVV10": 27.1, "rev-vdW-DF2": 28.1, "optB86b-vdW": 27.9, "LDA": 30.9}, "gap_eV": {"r²SCAN+rVV10": 0.768, "rev-vdW-DF2": 0.427, "optB86b-vdW": 0.426, "LDA": 0.305, "HSE06": 1.052}, "valence_and_conduction_edges_against_the_vacuum_above_eV": {"r²SCAN+rVV10": [-5.897, -5.128], "rev-vdW-DF2": [-5.767, -5.34], "optB86b-vdW": [-5.717, -5.291], "LDA": [-5.73, -5.425], "HSE06": [-6.025, -4.972]}, "their_places": {"r²SCAN+rVV10": ["0.16 of the way from Γ to M, with 0% and 100% on the layers from the bottom", "M, with 99% and 1% on the layers from the bottom"], "rev-vdW-DF2 with spin–orbit coupling": ["Γ, with 0% and 100% on the layers from the bottom", "M, with 99% and 1% on the layers from the bottom"], "HSE06": ["Γ, with 0% and 100% on the layers from the bottom", "M, with 100% and 0% on the layers from the bottom"]}}, "second hollow": {"sites": "AbC BcA", "energy_over_the_first_hollow_meV_per_cell": {"r²SCAN+rVV10": 10.83, "optB86b-vdW": 17.05, "LDA": 25.58, "HSE06-D3(BJ)": 24.63}, "spacing_A": {"r²SCAN+rVV10": 3.164, "rev-vdW-DF2": 3.081, "optB86b-vdW": 3.083, "LDA": 2.952}, "potential's_step_mV": {"r²SCAN+rVV10": 13.1, "rev-vdW-DF2": 28.9, "optB86b-vdW": 33.9, "LDA": 67.6, "HSE06-D3(BJ)": -8.1}, "upward_force_left_on_the_upper_layer_eV_per_A_per_cell": {"HSE06-D3(BJ)": -0.123}, "electrons_moved_up_1e12_per_cm2": {"r²SCAN+rVV10": [-0.32]}, "shear_mode_of_rigid_layers_per_cm": {"r²SCAN+rVV10": 12.3, "rev-vdW-DF2": 12.0, "optB86b-vdW": 12.1, "LDA": 12.1}, "breathing_mode_of_rigid_layers_per_cm": {"r²SCAN+rVV10": 27.2, "rev-vdW-DF2": 27.6, "optB86b-vdW": 27.6, "LDA": 28.8}, "gap_eV": {"r²SCAN+rVV10": 0.822, "rev-vdW-DF2": 0.493, "optB86b-vdW": 0.487, "LDA": 0.472, "HSE06": 1.116}, "valence_and_conduction_edges_against_the_vacuum_above_eV": {"r²SCAN+rVV10": [-5.885, -5.063], "rev-vdW-DF2": [-5.75, -5.257], "optB86b-vdW": [-5.701, -5.214], "LDA": [-5.773, -5.301], "HSE06": [-6.014, -4.897]}, "their_places": {"r²SCAN+rVV10": ["0.16 of the way from Γ to M, with 0% and 100% on the layers from the bottom", "M, with 99% and 1% on the layers from the bottom"], "rev-vdW-DF2 with spin–orbit coupling": ["Γ, with 0% and 100% on the layers from the bottom", "M, with 99% and 1% on the layers from the bottom"], "HSE06": ["Γ, with 0% and 100% on the layers from the bottom", "M, with 100% and 0% on the layers from the bottom"]}}, "bridge": {"sites": "midway between the hollows", "energy_over_the_first_hollow_meV_per_cell": {"r²SCAN+rVV10": 20.58, "LDA": 30.75, "HSE06-D3(BJ)": 38.17}, "spacing_A": {"r²SCAN+rVV10": 3.215, "LDA": 2.986}, "potential's_step_mV": {"r²SCAN+rVV10": 5.7, "LDA": 56.5, "HSE06-D3(BJ)": -22.8}, "upward_force_left_on_the_upper_layer_eV_per_A_per_cell": {"HSE06-D3(BJ)": -0.118}}, "eclipsed": {"sites": "AbC CaB", "energy_over_the_first_hollow_meV_per_cell": {"r²SCAN+rVV10": 77.94, "optB86b-vdW": 82.63, "LDA": 81.6, "HSE06-D3(BJ)": 137.4}, "spacing_A": {"r²SCAN+rVV10": 3.705, "rev-vdW-DF2": 3.607, "optB86b-vdW": 3.606, "LDA": 3.514}, "potential's_step_mV": {"r²SCAN+rVV10": 74.5, "rev-vdW-DF2": 99.3, "optB86b-vdW": 102.0, "LDA": 156.1, "HSE06-D3(BJ)": 41.2}, "upward_force_left_on_the_upper_layer_eV_per_A_per_cell": {"HSE06-D3(BJ)": -0.101}}}, "sliding_between_the_hollows": {"change_in_the_step_from_the_first_to_the_second_mV": {"r²SCAN+rVV10": 58.3, "rev-vdW-DF2": 71.7, "optB86b-vdW": 66.4, "LDA": 107.5, "HSE06-D3(BJ)": 68.4}, "half_the_change_in_polarisation_pC_per_m": {"r²SCAN+rVV10": 0.258, "rev-vdW-DF2": 0.317, "optB86b-vdW": 0.294, "LDA": 0.476, "HSE06-D3(BJ)": 0.303}, "methods_agree_on_that_change's_sign": "yes", "methods_agree_on_the_lower_hollow": "yes", "barrier_from_the_lower_hollow_meV_per_cell": {"r²SCAN+rVV10": 20.84, "LDA": 32.24}, "barrier_from_the_lower_hollow_meV_per_A2": {"r²SCAN+rVV10": 1.799, "LDA": 2.841}, "barrier_from_the_higher_hollow_meV_per_cell": {"r²SCAN+rVV10": 10.01, "LDA": 6.66}, "largest_shear_stress_out_of_the_lower_hollow_MPa": {"r²SCAN+rVV10": 406.0, "optB86b-vdW": 467.0, "LDA": 609.0}}, "r²SCAN+rVV10_along_the_long_diagonal": {"shift_from_the_eclipsed_stacking_A": [0.0, 1.056, 2.111, 2.639, 3.167, 3.695, 4.223, 5.278], "energy_meV_per_cell": [77.94, 50.28, 0.0, 11.02, 20.58, 17.19, 10.83, 51.15], "spacing_A": [3.705, 3.447, 3.054, 3.136, 3.215, 3.202, 3.164, 3.462], "potential's_step_mV": [74.5, 48.0, -45.1, -18.7, 5.7, 13.2, 13.1, 50.3]}, "r²SCAN+rVV10_structure_in_the_first_hollow": {"cell_A": [[3.1669, -1.8284, 0.0], [3.1669, 1.8284, 0.0], [0.0, 0.0, 23.0]], "fractional_positions": {"S": "0.0000 0.0000 0.3133; 0.6667 0.6667 0.4372", "Hf": "0.3333 0.3333 0.3752", "Se": "0.0000 0.0000 0.5700; 0.6667 0.6667 0.6867", "Pt": "0.3333 0.3333 0.6282"}}, "run_times": ["r²SCAN+rVV10 relaxation in VASP, 13 runs (3 to 6 atoms): 47 to 794 s each on 8 vCPUs (AMD EPYC, Intel Xeon).", "r²SCAN+rVV10 relaxation in VASP, 8 runs (3 to 6 atoms): 103 to 1,307 s each on 16 vCPUs (AMD EPYC, Intel Xeon).", "r²SCAN+rVV10 single point and bands in VASP, 2 runs (6 atoms): 175 to 434 s each on 16 vCPUs (AMD EPYC, Intel Xeon).", "r²SCAN+rVV10 single points in VASP, 2 runs (6 atoms): 1,101 to 1,426 s each on 8 vCPUs (AMD EPYC, Intel Xeon).", "rev-vdW-DF2 relaxation in VASP, 18 runs (3 to 6 atoms): 32 to 1,821 s each on 8 vCPUs (AMD EPYC).", "rev-vdW-DF2 single point and bands in VASP, 2 runs (6 atoms): 150 to 183 s each on 8 vCPUs (AMD EPYC, Intel Xeon).", "rev-vdW-DF2 single point and bands with spin–orbit coupling in VASP, 2 runs (6 atoms): 524 to 586 s each on 16 vCPUs (AMD EPYC).", "rev-vdW-DF2 single points in VASP, 2 runs (6 atoms): 715 to 1,127 s each on 8 vCPUs (AMD EPYC).", "optB86b-vdW relaxation in VASP, 18 runs (3 to 6 atoms): 29 to 1,348 s each on 8 vCPUs (AMD EPYC, Intel Xeon).", "optB86b-vdW single point and bands in VASP, 2 runs (6 atoms): 149 to 178 s each on 8 vCPUs (AMD EPYC, Intel Xeon).", "optB86b-vdW single points in VASP, 2 runs (6 atoms): 741 to 1,166 s each on 8 vCPUs (AMD EPYC, Intel Xeon).", "LDA relaxation in VASP, 18 runs (3 to 6 atoms): 11 to 1,246 s each on 8 vCPUs (AMD EPYC, Intel Xeon).", "LDA single point and bands in VASP, 2 runs (6 atoms): 100 to 202 s each on 8 vCPUs (AMD EPYC, Intel Xeon).", "LDA single points in VASP, 2 runs (6 atoms): 499 to 712 s each on 8 vCPUs (AMD EPYC, Intel Xeon).", "HSE06-D3(BJ) single point in VASP, 4 runs (6 atoms): 999 to 2,374 s each on 32 vCPUs (AMD EPYC, Intel Xeon).", "r²SCAN+rVV10 single points with spin in VASP, 2 runs (6 atoms): 550 to 640 s each on 8 vCPUs (Intel Xeon).", "r²SCAN+rVV10 single points of the layers, together and alone, in VASP, 2 runs (6 atoms): 274 to 417 s each on 8 vCPUs (AMD EPYC, Intel Xeon)."]}